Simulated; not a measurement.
{"material": "amorphous Hf₆₅Zr₃₅ oxide", "nominal_atomic_percent": {"Hf": 21.67, "O": 66.67, "Zr": 11.67}, "how_its_cells_were_made": "The learned potential PET-MAD-S 1.6 cooled 6 melts of about 102 atoms (starting temperature 4300 to 4500 K) at 96 to 290 K/ps, with its pressure corrected to DFT's, to 45% of their starting temperature, and then to 300 K in a few ps. VASP, in r²SCAN+rVV10 without spin, then relaxed each glass's atoms and volume at 0 K. Springs kept the hot anions from pairing. So fast a quench leaves more disorder than a real glass has, and the composition may really crystallise or unmix.", "cell": "Number 5 of 6. One cell's values scatter about the glass's.", "atoms_in_the_cell": {"Hf": 22, "O": 68, "Zr": 12}, "structure": {"method": "A learned potential's quench, last relaxed in r²SCAN+rVV10 by our DFT code.", "cubic_cell_side_angstrom": 10.943, "positions_angstrom": {"Hf": [[10.01, 1.76, 2.04], [8.78, 10.26, 7.75], [7.36, 1.27, 5.12], [1.92, 4.12, 10.29], [5.65, 0.89, 7.71], [4.36, 9.01, 1.37], [1.56, 1.61, 4.91], [9.12, 6.93, 6.43], [7.31, 3.82, 7.5], [6.54, 9.8, 10.09], [10.02, 4.92, 0.58], [4.28, 3.82, 5.75], [7.12, 3.7, 2.21], [7.6, 6.24, 9.8], [10.67, 3.87, 7.75], [0.67, 9.82, 2.43], [9.12, 7.98, 1.09], [6.17, 0.61, 2.23], [4.93, 2.75, 10.37], [2.13, 3.94, 2.72], [4.99, 9.08, 6.43], [2.97, 0.9, 1.46]], "O": [[6.34, 9.84, 1.17], [6.3, 2.25, 3.48], [7.65, 1.87, 1.14], [6.09, 2.57, 6.27], [1.43, 0.31, 6.53], [0.68, 3.73, 1.01], [5.86, 10.91, 5.91], [7.21, 10.69, 3.74], [10.72, 5.84, 7.25], [7.53, 8.07, 10.63], [2.74, 1.99, 3.08], [2.75, 5.09, 1.17], [2.43, 9.78, 1.36], [0.83, 0.73, 1.35], [8.96, 3.83, 6.34], [4.26, 2.21, 8.44], [9.26, 3.82, 2.24], [10.41, 0.22, 8.41], [4.37, 10.67, 2.62], [8.83, 2.22, 4.1], [0.1, 4.89, 9.68], [2.04, 0.05, 9.61], [0.4, 2.56, 3.42], [5.64, 6.28, 9.82], [7.79, 7.98, 5.29], [9.09, 3.33, 8.85], [10.39, 6.42, 1.79], [1.09, 10.76, 4.13], [6.63, 9.7, 8.03], [3.38, 9.42, 5.46], [9.45, 8.34, 7.89], [4.87, 1.54, 1.0], [4.25, 7.9, 7.99], [3.91, 4.51, 9.82], [9.74, 10.93, 2.86], [3.64, 4.35, 3.98], [6.14, 0.93, 9.78], [7.97, 5.04, 0.43], [0.39, 2.99, 5.96], [8.4, 10.64, 9.84], [7.74, 1.33, 7.68], [0.87, 5.01, 3.82], [10.12, 8.5, 2.9], [3.19, 2.14, 6.0], [1.38, 2.91, 8.62], [9.94, 1.62, 10.89], [7.76, 8.09, 2.64], [3.51, 7.63, 0.04], [4.51, 9.77, 10.4], [5.59, 4.91, 7.06], [3.05, 4.9, 6.8], [7.94, 5.86, 7.86], [2.85, 2.41, 0.0], [1.57, 8.38, 7.54], [5.54, 4.13, 1.01], [5.12, 7.22, 2.13], [2.18, 6.22, 9.16], [6.85, 5.1, 3.6], [10.5, 8.19, 5.39], [8.81, 10.72, 5.77], [9.64, 6.78, 10.34], [1.58, 8.25, 3.69], [0.96, 8.71, 9.95], [3.97, 10.58, 7.86], [9.49, 5.86, 4.67], [10.24, 9.52, 0.68], [5.25, 7.51, 5.23], [6.67, 3.41, 9.39]], "Zr": [[6.45, 7.01, 3.79], [4.49, 5.93, 0.6], [1.49, 9.29, 5.71], [8.16, 1.79, 9.89], [2.48, 1.23, 8.0], [0.13, 6.88, 3.77], [0.09, 10.8, 10.26], [10.0, 3.82, 4.52], [8.76, 9.45, 4.12], [0.39, 7.09, 8.88], [4.08, 5.87, 8.19], [2.9, 8.97, 9.29]]}}, "density": {"method": "The volume that VASP's r²SCAN+rVV10 gave after the learned potential's quench.", "known_error": "It was 4% from the measured density (root mean square) in 45 oxide glasses and dense films.", "g_per_cm3": 7.74}, "thermal_conductivity": {"method": "Calculated by the harmonic theory of Allen and Feldman, in r²SCAN+rVV10 without spin, by our plane-wave PAW DFT code. That relaxed the cell's atoms again at its volume, to 0.003 eV/Å, and found its force constants by perturbation theory, at 500 eV and Γ. They were interpolated to 4×4×4 wavevectors, with the long-ranged forces of the Born charges. A mode's diffusivity sums its couplings to the others by the heat flux, and we gave that sum's delta function a Gaussian's standard deviation of 1.1 meV, which is four spacings of the lower half of the modes. The modes have Bose–Einstein statistics, and the structure is frozen at every temperature. Anharmonicity, the long free paths of sound waves, any electrons' heat and a film's interfaces are left out.", "known_error": "It usually reads low, and it failed its check on films. For about 55 bulk oxide glasses at room temperature, it gave a median 0.8 of the measured value, and 0.65 to 1.1 for eight in ten. About a quarter of those were measured as diffusivities, which we multiplied by our own heat capacities. For 19 oxide and nitride films the median was 0.8 too, but that range was 0.5 to 1.6, and it predicted the changes between one laboratory's films no better than assuming none. In–Zn and In–Ga–Zn oxides read 0.45 to 0.75, and no oxide of Hf or Zr could be checked. Other temperatures are nearly unchecked, and the cold values can be much lower still, as Si₃N₄'s was at 100 K.", "at_300_k_w_per_m_k": 0.825, "along_x_y_and_z_at_300_k_w_per_m_k": [0.833, 0.822, 0.822], "by_temperature_w_per_m_k": {"100 K": 0.398, "150 K": 0.556, "200 K": 0.676, "250 K": 0.763, "300 K": 0.825, "400 K": 0.904, "500 K": 0.947, "600 K": 0.973}}, "dielectric_response": {"method": "Perturbation theory in r²SCAN+rVV10 by our DFT code, on a shifted 2×2×2 mesh, with the ions' part from the harmonic modes at Γ. One soft mode can dominate that part in a cell.", "known_error": "These weren't themselves checked against measurements. In 356 oxide cells both constants were a median 2% above those of a method in VASP, whose static constant erred by about 25% against measured oxides. That one was 1.6 to 1.8 times too high for five of nine films with much La or Zr, and only 0.4 to 0.6 of the four highest measured constants, those of Nb₂O₅, SrTa₂O₆, LaLuO₃ and a bismuth borate.", "electronic_dielectric_constant": 4.36, "static_dielectric_constant": 19.2, "mean_born_charges_e": {"Hf": 4.93, "O": -2.5, "Zr": 5.13}}, "notes_on_the_results": {"remarks": ["1 of the 6 melts showed Bragg peaks at first, and ended amorphous only when cooled again, faster."]}, "run_times": ["r²SCAN+rVV10 relaxation, perturbation theory with a field and Allen–Feldman sums in our DFT code (102 atoms): 836 s on 16 vCPUs (AMD EPYC)."]}